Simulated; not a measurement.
{"formula": "BaAl2O4", "space_group": "P6_3", "property": "point defect", "of": {"defect": "interstitial Ba"}, "method": {"name": "HSE06 supercell at one k-point, with the atoms held where r²SCAN left them after a search in PBEsol, and corrected for its size", "program": "VASP 6.6.1, with our DFT code for the band gap and the permittivities, and pydefect 0.10.1 for the correction", "known_error": "This sort of defect wasn't checked systematically, but donors' levels deeper than 0.1 eV were 0.3 eV from measured ones on average, and anion vacancies' 0.5 eV."}, "notes": ["Charges from +2 to 0 were calculated, in a supercell of 112 atoms whose images lie 10.5 Å apart. There, at one mean-value k-point, away from Γ, VASP relaxed eight defect structures with PBEsol, and then, with r²SCAN, the best at each charge that the defect held. A relaxation stops, often at its first step in the second functional, once it is predicted to gain under 4 meV more in the first or 8 meV in the second, and that gain is counted. One that runs out of steps may have up to 50 meV left. The size correction (after Kumagai and Oba) uses a static permittivity of 10.6 to 10.8 by axis.", "Only its likeliest places were calculated, so a lower one may have been missed. Only the nearest neighbours are listed, so longer bonds may be left out.", "The remaining notes are on the crystal's structure and ground state.", "The gap in r²SCAN is typically 20 to 30% too narrow, by our tests."], "caution": "Some of these results are doubtful; see the notes after them.", "structure": {"cell": {"a": 10.458, "c": 8.789}, "sites": [["Ba", "2a", 0, 0, 0], ["Ba", "6c", 0.0077, 0.5009, 0.0121], ["Al", "2b", "1/3", "2/3", 0.2018], ["Al", "2b", "1/3", "2/3", 0.8009], ["Al", "6c", 0.1539, 0.3281, 0.7048], ["Al", "6c", 0.1552, 0.3311, 0.3181], ["O", "2b", "1/3", "2/3", 1.0013], ["O", "6c", -0.0031, 0.8197, 0.7342], ["O", "6c", -0.0004, 0.3136, 0.8006], ["O", "6c", 0.1112, 0.3212, 0.5114], ["O", "6c", 0.1818, 0.6846, 0.7439], ["O", "6c", 0.1792, 0.5009, 0.2565]], "relaxed_in": "r²SCAN", "starting_structure": "a measured one from the Crystallography Open Database"}, "values": {"host_band_gap_eV": 5.8, "stable_charges": null, "transition_levels": [{"charges": "+2/+1", "above_valence_band_eV": null, "below_conduction_band_eV": null}, {"charges": "+1/0", "above_valence_band_eV": null, "below_conduction_band_eV": null}]}, "ground_state": {"method": "r²SCAN", "program": "our DFT code", "energy_above_hull_meV_per_atom": 0, "magnetic_order": "none"}, "notes_on_the_results": {"notes": ["VASP then ran HSE06 on three of the defect's structures and on the perfect cell, with the atoms held. Those are the states that were stable in r²SCAN or might become so, and the hybrid hasn't tested any other charge. The valence-band top is the perfect cell's highest level, moved by r²SCAN's step from its k-point to the true top, and the gap of 5.8 eV is HSE06's by our DFT code.", "As the Fermi level rises through the gap, the defect's charge seems to go from +2 to +1, then 0. (+2/+1) isn't settled: at a charge of +1, the study in r²SCAN, with self-interaction taken out, traps its electron, and the hybrid binds it less than that study does, and by under 0.6 eV if at all, on a structure from that study. (+1/0) isn't settled: at a charge of +1, the study in r²SCAN, with self-interaction taken out, traps its electron, and the hybrid binds it less than that study does, and by under 0.6 eV if at all, on a structure from that study. It isn't known whether the defect can turn negative.", "Counting from the valence-band top, the study from r²SCAN's energies, in the same gap, has (+2/+1) at 5.12 eV; (+1/0) not settled. That study's energy at a charge of +1 isn't plain r²SCAN's, whose self-interaction tends to spread a carrier. The trapped electron's energy is taken from its orbital, as calculated in the same structure without that carrier.", "At a charge of +2, it has 9 O at 2.67 to 2.88 Å and 2 Al at 2.95 to 2.99 Å.", "With self-interaction taken out, the study in r²SCAN traps an electron 0.68 eV from the conduction-band bottom, at a charge of +1. Methods can differ by half an eV or more on such a carrier, even on one structure.", "These further numbers aren't settled. A state at a charge of +1 isn't counted, since a carrier is bound less than in r²SCAN with its self-interaction taken out. If it is counted, then by HSE06's own states, at +2 and +1, (+2/+1) lies 0.32 eV below the conduction-band bottom.", "HSE06 often makes so wide a gap too narrow, by a few tenths of an eV or, in the widest, by over 2 eV, so levels may lie further from one edge or both than is given, and one just inside the true gap may be missed."]}, "run_times": {"this_property": ["Our DFT code, r²SCAN single point (56 atoms, 3×3×3 k-mesh): 14 s on 16 vCPUs (AMD EPYC).", "Our DFT code, HSE06 single point with band energies (56 atoms, 12 k-points, bands at 1 k-point): 3.6 min on 32 vCPUs (AMD EPYC).", "Our DFT code, r²SCAN single point with band energies (56 atoms, 36 k-points, bands at 4 k-points): 24 s on 16 vCPUs (AMD EPYC).", "Our DFT code, r²SCAN DFPT Γ-point phonons, permittivity and Born charges with their ground state (56 atoms, 3×3×3 k-mesh, further k-points of its own for the field's response): 6.1 min on 16 vCPUs (AMD EPYC).", "pydefect, finite-size charge corrections, 15 runs: 2 to 5 s each on 4 vCPUs, summing to 50 s.", "Its runs, timed or not, include those on the perfect crystal, and the semilocal search for the defect's structures."]}}